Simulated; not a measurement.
{"formula": "Ag3Al5", "space_group": "C2/m", "property": "plasma frequency and Fermi velocity", "method": {"name": "r²SCAN", "program": "The DFT code and BoltzTraP2 26.3.1", "known_error": "In our tests on 28 metals, its plasma frequencies missed the measured ones by 13% in the median and were mostly too high, most of all in the magnets Fe and FeSn, at 1.7 and 2.6 times the measured."}, "notes": ["BoltzTraP2 interpolated the bands from 3128 irreducible k-points. The sums over the Fermi surface are at 300 K, without spin–orbit coupling. The plasma frequency is Drude's, unscreened. All electrons are taken to have one mean free path λ, which isn't calculated. Correlations that make electrons heavier are left out."], "caution": "The crystal's structure or ground state is in some doubt; see the notes after the results.", "structure": {"cell": {"a": 12.233, "b": 2.933, "c": 9.025, "beta": 125.78}, "sites": [["Ag", "2a", 0, 0, 0], ["Ag", "4i", 0.2431, 0, 0.7459], ["Al", "2d", 0, 0.5, 0.5], ["Al", "4i", 0.1266, 0, 0.3746], ["Al", "4i", 0.3788, 0, 0.1264]], "relaxed_in": "r²SCAN", "starting_structure": "a calculated one from the Alexandria database"}, "values": {"plasma_frequency_eV": 7.01, "rms_fermi_velocity_1e5_m_per_s": 9.98, "resistivity_times_mean_free_path_1e-16_ohm_m2": 10.6, "lowest_plasma_frequency_eV": 6.25, "highest_plasma_frequency_eV": 7.74, "resistivity_times_mean_free_path_along_best_axis_1e-16_ohm_m2": 8.86, "resistivity_times_mean_free_path_along_worst_axis_1e-16_ohm_m2": 13.2}, "ground_state": {"method": "r²SCAN", "program": "dft", "energy_above_hull_meV_per_atom": 36, "magnetic_order": "none"}, "notes_on_the_results": {"notes": ["The plasma frequency is 7.74 eV along b, 6.98 normal to the bc plane and 6.25 along c, with a root mean square of 7.01. On their own k-mesh, these sums have 0.31 states per eV and atom at the Fermi level.", "The resistivity times λ is 8.86 × 10⁻¹⁶ Ω m² along b, 10.5 at 7° from the normal to the bc plane and 13.2 at 7° from c, with a harmonic mean of 10.6.", "The remaining notes are on the crystal's structure and ground state.", "Another structure of this formula, one from Alexandria in space group Cm, lies 25 meV per atom below the crystal."]}, "run_times": {"this_property": ["r²SCAN single point with band energies, 9 runs (8 atoms, 400 k-points): from 5 s (bands at 448 k-points) to 21 s (bands at 1,043 k-points) on 16 vCPUs, summing to 1.7 min.", "BoltzTraP2, band interpolation and Boltzmann transport, 4 runs (8 atoms): from 12 s (5 bands, 148 irreducible k-points) to 71 s (6 bands, 3,128 irreducible k-points) on 4 vCPUs (AMD EPYC), summing to 1.8 min.", "Together these used 35 vCPU-minutes."]}}